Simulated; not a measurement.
{"formula": "NbNi2Pd3", "space_group": "Cmmm", "property": "Bader charges", "method": {"name": "r²SCAN, with Bader's analysis of the density", "program": "our DFT code", "known_error": "In our tests on over 100 crystals, our DFT code's and VASP's mean charges of an element differed by 0.01 e in the median, and by about 0.3 e at most, in perchlorates, where our DFT code's match a calculation with all the electrons."}, "notes": ["Sites are numbered by element in the order of the structure's list, and are given only where an element's atoms differ by 0.05 e or more.", "A Bader charge is not an oxidation state: in a salt it's usually smaller, and in an alloy it also counts how the atoms share the space.", "Our own script averages the atoms' charges, and gives any maximum of the density on a bond between two like atoms of a non-metal or metalloid to those atoms.", "Electrons between the atoms, as in an electride, count as an atom's unless the density has a maximum there."], "values": {"mean_charges_e": {"Nb": 1.46, "Ni": -0.03, "Pd": -0.47}, "charges_of_unlike_sites_e": {"Pd1": -0.55, "Pd2": -0.43}, "mean_basin_volumes_Å3": {"Nb": 12.3, "Ni": 11.9, "Pd": 15.6}}, "structure": {"cell": {"a": 3.85, "b": 11.316, "c": 3.813}, "sites": [["Nb", "2a", 0, 0, 0], ["Ni", "4i", 0, 0.3397, 0], ["Pd", "2c", 0.5, 0, 0.5], ["Pd", "4j", 0, 0.1695, 0.5]], "relaxed_in": "r²SCAN", "starting_structure": "a calculated one from the Alexandria database"}, "ground_state": {"method": "r²SCAN", "program": "our DFT code", "energy_above_hull_meV_per_atom": 115, "magnetic_order": "none"}, "run_times": {"this_property": ["Our DFT code, r²SCAN single point with Bader charges (6 atoms, 972 k-points): 25 s on 4 vCPUs (Intel Xeon)."]}}